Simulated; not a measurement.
{"what": "Modifying a surface, as before an etch: added HF, on a rearranged form of amorphous SiO₂ with OH", "coverage": "2 HF molecules in the cell, which is 1.4 per nm²", "series": "The coverage changes, through 1, 2, 4, 6 and 8 in the cell.", "method": "Plane-wave PAW DFT in our DFT code, with a smooth cutoff centred on 570 eV, a Γ-centred 2×2 mesh, a dipole correction, and Gaussian smearing of 0.02 eV, extrapolated to zero. Slabs and gases were relaxed in r²SCAN+rVV10. RPBE, rev-vdW-DF2 and HSE06 are single points on the r²SCAN+rVV10 structures and lattice, and of those only rev-vdW-DF2 has dispersion. The cell keeps the untreated lattice, so a modified layer can be strained. Energies have no zero-point, thermal or spin–orbit terms, and none is a barrier. Each slab's energy had a search for lower electronic states, spin-polarised ones included (a lighter one in HSE06). Each gas is the lowest of a few shapes, in each functional's own lowest spin, which needn't be the measured ground state.", "starting_surface": "H₁₂O₆₀Si₂₉, over 145.1 Å². The slab was cut from a glass that the learned potential PET-MAD-S 1.6 quenched from the melt, and that r²SCAN+rVV10 relaxed to zero stress. Its lower part is held, and the cut bonds there are capped with H or OH. That potential chose which silanols to condense, and annealed the top, and r²SCAN+rVV10 then chose among several forms. This is one patch of 1.5 nm² of one glass, whose sites differ from each other and from other patches'. It has strained small rings, and hollows about 5 Å deep. All that, and any count in its name, describes the surface as it was first made. A further search with nothing added, on learned potentials and then in DFT, found a rearranged form, which is the start here. Its energy against the first, in eV a cell, is -1.62 in r²SCAN+rVV10, -2.00 in RPBE and -1.62 in rev-vdW-DF2. Back bonds broken: 3 Si–O. New ones: 2 Si–O. Atoms other than H, N, O, S and halogens that lie over 1.2 Å from the first places that they best match: 4 Si (up to 2.2 Å). Its top, from which heights count, lies 0.6 Å above the first form's. A real surface needn't have this form.", "search": "Basin hopping with short anneals, on the learned potentials PET-MAD-XS and PET-MAD-S (1.6), which have no spin, tried 3,177 structures, with the added atoms on the surface, in its bonds and beneath it. The lowest from a search that began on the surface as it was first made was a start and a candidate too. The lowest structures at a neighbouring coverage (after a further search) and with other added elements were also tried here, first on a learned potential. The structure shown was missed by this coverage's own search, and made from the lowest with another element in the added one's place. The surface's own atoms could move, but none was added or lost. A structure didn't count if a molecule had come off (but for a hydride that hydrogen bonds hold), if two like added atoms had bonded, if one lay among the held atoms, or if it stood over 6 Å above the starting top. DFT calculated 19 of them and relaxed 18, with PET-MAD-S choosing the optimiser's steps. The lowest in this cell needn't be the real surface's form, nor one that it can reach.", "known_errors": "This surface's values haven't been checked against measurements. On elemental metals, r²SCAN+rVV10 overbound 14 measured adatoms by a mean 12% of their bonds (0.41 eV), and RPBE erred by 5%. Against nine measured enthalpies of reactions among main-group gases, the bare electronic energies were off by a mean 2% (0.16 eV) in r²SCAN+rVV10, 8% in RPBE, 5% in rev-vdW-DF2 and 2% in HSE06. Against four of tungsten's fluorides, which also lack spin–orbit coupling, r²SCAN+rVV10 overbound by a mean 7% (0.9 eV). Removal energies haven't been checked against measurements, and aren't etch rates. They can jump by several eV between coverages, with how well the hole heals. Of about 1,600 whose remaining atoms another calculation also reached, a fifth were over 10% lower with the rest in its lowest known form. RPBE's removal energies can be far below the others'. In one test each on Si, TiN and HfO₂, relaxing the slabs in RPBE at its own volume raised them by 1, 5 and 19% (up to 0.65 eV), which closed under a fifth of that difference. A second search, twice as hard and from another seed, ended over 0.05 eV a cell above or below the first in 3 of 78 plain overlayers, and in 33 of 76 rebuilt layers. Those 33 differed by a median 3% of the mean reaction energy (0.04 eV), and four by over 10%. On the same structures and one k-point, VASP differed from our DFT code by a mean 0.7% in both 173 reaction energies (0.01 eV) and 100 removal energies (0.03 eV). Lower structures can still have been missed. A rebuilt layer's shift of levels depends on the structure that its search ended in, which all the methods share. In 76 such layers a second search moved it by a mean 22% (0.24 eV) in r²SCAN+rVV10, and by up to 2 eV, with a change of sign. It moved 78 plain overlayers' shifts by a mean 4%, and seven of those by 0.05 to 0.5 eV.", "lowest_structure_in_r²SCAN+rVV10": "Back bonds broken in the cell: 2. Added atoms that lie beneath a neighbour, other than H on N, O or a halogen: 0. Atoms other than H, N, O, S and halogens that lie over 1.2 Å from the starting places that they best match: 1 Si (up to 2.2 Å). Still whole: 0 of the 2 HF. New bonds to the starting surface's terminal groups aren't counted, though those can take part. Formed, and still on the surface: 1 H₂O.", "reaction_energies_eV (negative is downhill)": [{"reaction": "HF(g) → HF(surface, split or whole)", "mean_from_the_starting_surface": {"r²SCAN+rVV10": -1.23, "RPBE": -0.8, "rev-vdW-DF2": -1.14, "HSE06": -1.02}, "methods_on_its_sign": "they agree", "mean_from_1_to_2_in_the_cell": {"r²SCAN+rVV10": -1.25, "RPBE": -0.73, "rev-vdW-DF2": -1.18, "HSE06": -0.97}}], "taking_off_an_atom": {"about": "The energy to take one atom of the surface into the gas, alone or with ligands from within 5 Å. PET-MAD-S ranked up to 12 unlike atoms that have enough within that reach, mostly with only their own and the nearest others, and DFT relaxed what the easiest of those left behind. That had no further search, so each value is an upper bound on its reaction's energy in this cell. A lone atom was taken from a modified site. Bonds and moves are net changes, since a like atom can drop into the hole. Only these products were tried.", "from_this_surface": [{"leaves_as": "H₂O(g)", "its_unpaired_electrons_in_r²SCAN+rVV10": 0, "energy_eV": {"r²SCAN+rVV10": 0.91, "RPBE": 0.34, "rev-vdW-DF2": 0.86, "HSE06": 0.61}, "methods_on_the_sign": "they agree", "its_ligands": "It had 2 of its 2 ligands already.", "atoms_tried": 12, "largest_move_of_the_rest_Å": 0.85}]}, "the_modified_layer": {"about": "All in r²SCAN+rVV10, as means over each group. For the surface's own atoms, two numbers are the values before and after the modification. Bonds are judged by distance. A back bond joins two of the starting surface's atoms, other than H and terminal groups, and counts as broken once it's 25% longer or another atom has gone into it. ICOHP (more negative for a stronger covalent bond, and not a bond energy) and the bond order ICOBI come from our DFT code's own, still provisional projection, and compare only between bonds of the same elements. Bader's charges are left out where their basins are in doubt. Löwdin's depend on the projection, and show only trends.", "added_atoms": [{"atoms": "2 F, bonded to 1 Si", "height_over_those_Å": 1.17, "Bader_charge_e": -0.86, "Löwdin_charge_e": -0.48, "F–Si": {"length_Å": 1.573, "ICOHP_eV": -9.08, "ICOBI": 0.68}}, {"atoms": "2 H, bonded to 1 O", "height_over_those_Å": -0.25, "Bader_charge_e": 0.63, "Löwdin_charge_e": 0.42, "H–O": {"length_Å": 0.969, "ICOHP_eV": -9.32, "ICOBI": 0.77}}], "lowest_and_highest_added_atom_over_the_starting_top_Å": [-2.52, -0.32], "mean_distance_to_the_nearest_like_added_atom_Å": {"H": 2.45, "F": 6.32}, "the_surface's_atoms": [{"atoms": "2 O, bonded to 1 H of the added atoms", "rise_Å": 0.49, "Bader_charge_e": [-1.68, -1.45], "change_of_Löwdin_charge_e": 0.08, "back_bonds_an_atom": {"before": 2.0, "kept": 1.0, "broken": 1.0}, "kept_back_bonds": {"to": "Si", "length_Å": [1.626, 1.638], "ICOHP_eV": [-8.94, -8.82], "ICOBI": [0.748, 0.755]}}, {"atoms": "2 Si, bonded to 1 F of the added atoms", "rise_Å": -0.13, "Bader_charge_e": [3.35, 3.36], "change_of_Löwdin_charge_e": 0.08, "back_bonds_an_atom": {"before": 3.0, "kept": 2.0, "broken": 1.0}, "kept_back_bonds": {"to": "O", "length_Å": [1.634, 1.62], "ICOHP_eV": [-8.71, -8.94], "ICOBI": [0.738, 0.758]}}], "broken_back_bonds_in_the_cell": 2, "held_by_hydrogen_bonds_alone": {"H₂O": 1}}, "levels_eV": {"about": "The edges are the highest filled and lowest empty levels on the mesh, from the vacuum over the top face. The whole slab's are often states of its untreated back, so the upper half's take only levels with a third or more of their weight above about the starting slab's middle, and can jump by 1 eV or more as a level crosses that share. They are a thin slab's, which may be surface states, and aren't the bulk's ionisation energy or electron affinity.", "edges": {"r²SCAN+rVV10": {"before": {"whole_slab": [-8.07, -1.61], "upper_half": [-8.07, -1.61]}, "after": {"whole_slab": [-8.64, -2.3], "upper_half": [-8.64, -2.3]}}, "HSE06": {"before": {"whole_slab": [-9.01, -1.45], "upper_half": [-9.01, -1.45]}, "after": {"whole_slab": [-9.62, -2.1], "upper_half": [-9.62, -2.1]}}}, "rise_of_the_vacuum_level_over_the_held_atoms'_potential": {"r²SCAN+rVV10": 0.76, "RPBE": 0.73, "rev-vdW-DF2": 0.74, "HSE06": 0.77}}, "other_structures": {"others_that_r²SCAN+rVV10_relaxed_to_within_0.01_to_0.2_eV_a_cell": 1, "some_with_other_sites_or_bonds (which needn't be the next lowest)": [{"r²SCAN+rVV10_energy_above_this_one_eV_a_cell": 0.01, "added_atoms": "2 F bonded to 1 Si; 2 H bonded to 1 O. Broken bonds of the surface's own: 3."}, {"r²SCAN+rVV10_energy_above_this_one_eV_a_cell": 0.35, "added_atoms": "2 F bonded to 1 Si; 2 H bonded to 1 O. Broken bonds of the surface's own: 1."}, {"r²SCAN+rVV10_energy_above_this_one_eV_a_cell": 0.45, "added_atoms": "2 F bonded to 1 Si; 2 H bonded to 1 O. Broken bonds of the surface's own: 0."}]}, "structure": {"about": "Relaxed in r²SCAN+rVV10, in Cartesian Å, and without its 49 deepest atoms.", "cell": [[12.048, 0.0, 0.0], [-0.184, 12.041, 0.0], [0.0, 0.0, 30.0]], "added": ["F 2.51 6.49 12.82", "H 7.95 3.35 11.58", "F 11.54 1.08 11.57", "H 10.04 4.21 10.63"], "others": ["O 7.35 2.59 11.63", "H 5.00 4.36 11.59", "O 7.54 6.36 11.58", "O 0.52 7.56 11.54", "H 8.39 1.27 11.50", "Si 2.10 7.22 11.49", "H 6.89 7.08 11.45", "O 5.66 8.49 11.32", "O 3.01 8.53 11.32", "O 8.99 0.51 11.29", "H 8.05 10.80 11.29", "H 6.45 9.10 11.26", "O 4.83 3.52 11.17", "O 9.29 4.61 11.09", "O 7.78 9.94 10.93", "O 9.99 7.22 10.79", "O 4.37 10.74 10.77", "Si 4.34 9.13 10.64", "Si 6.05 2.63 10.63", "Si 8.80 6.10 10.63", "Si 10.40 0.70 10.55", "O 5.52 1.11 10.44", "Si 11.49 7.55 10.31", "O 2.36 6.20 10.25", "H 7.99 10.01 9.98", "O 10.55 11.32 9.88", "Si 4.63 11.92 9.70", "O 11.65 8.98 9.58", "O 10.41 1.91 9.46", "O 11.94 6.32 9.32", "O 6.58 3.18 9.19", "O 3.40 0.35 9.08", "O 8.37 6.03 9.05", "O 4.27 8.82 9.03", "Si 1.43 5.94 8.94", "Si 11.49 10.43 8.92", "O 0.84 11.21 8.72", "O 5.58 11.35 8.49", "O 1.60 4.41 8.48", "O 6.66 7.94 8.45", "O 7.70 0.95 8.23", "Si 2.08 0.27 8.16", "O 8.14 10.46 8.11", "O 1.43 1.75 8.10", "Si 7.39 2.53 7.97", "Si 7.94 7.09 7.94", "Si 10.24 2.38 7.92", "Si 5.20 8.26 7.85", "O 8.85 3.21 7.79", "O 1.85 6.97 7.76", "Si 6.99 11.56 7.72", "O 9.20 8.09 7.72"]}, "beyond_DFT": {"method": "The RPA is exact exchange and the random-phase approximation's correlation on PBEsol's orbitals, in our DFT code, as single points without spin on the r²SCAN+rVV10 structures, and rSE adds renormalised single excitations. The slabs have one shifted k-point, or 2×2 where that needed a large correction, and 10 Å or more of vacuum, and the response a cutoff of 200 eV, with our DFT code's own corrections for the mesh and that cutoff. A 2×2 mesh moved three such energies by at most 2%, and six with large corrections by 1 to 22% (about 0.02 eV at most). 400 eV moved three on Si(100) by about 1%. These values haven't been checked against measurements.", "k_mesh": "1×1", "reaction": "HF(g) → HF(surface, split or whole)", "mean_from_the_starting_surface_eV": {"RPA": -1.04, "RPA+rSE": -1.17}}, "run_times": ["r²SCAN+rVV10 relaxation of the starting surface in our DFT code, with other functionals' single points, 2 runs (101 atoms): 621 to 780 s each on 16 vCPUs (AMD EPYC).", "r²SCAN+rVV10 relaxations of a gas in our DFT code, with other functionals' single points, 2 runs (2 to 3 atoms): 800 to 1,851 s each on 8 vCPUs (AMD EPYC).", "relaxations with the treatment undone, on the learned potential PET-MAD-S (1.6): 31 s on 16 vCPUs (AMD EPYC 9755).", "HSE06 single points in our DFT code, from r²SCAN+rVV10's states (101 atoms): 789 s on 32 vCPUs (Intel Xeon).", "basin hopping on the learned potentials PET-MAD-XS and PET-MAD-S (1.6), 3 runs (105 atoms): 1,227 to 1,503 s each on 16 vCPUs (AMD EPYC).", "r²SCAN+rVV10 relaxations of a coverage's candidates in our DFT code, with other functionals' single points, 3 runs (105 atoms): 595 to 4,813 s each on 16 vCPUs (AMD EPYC 9755, Intel Xeon 6975P-C).", "relaxations with a learned potential, and not DFT, 2 runs (105 atoms): 1 to 3 s each on one shared H100.", "r²SCAN+rVV10 relaxations of the surfaces that products leave behind, in our DFT code, with other functionals' single points (102 atoms): 1,118 s on 16 vCPUs (AMD EPYC).", "HSE06 single points in our DFT code, from r²SCAN+rVV10's states (105 atoms): 47 s on one H100.", "the RPA on PBEsol's orbitals, in our DFT code, 2 runs (101 to 105 atoms): 69 to 83 s each on one H100.", "the RPA on PBEsol's orbitals, in our DFT code (2 atoms): 10 s on one H200."]}